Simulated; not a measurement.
{"formula": "TlAgBaF6", "space_group": "P312", "property": "refractive index and optical absorption", "method": {"name": "r²SCAN by independent particles, moved to HSE06's gap, without excitons, local fields, phonons or spin–orbit coupling", "program": "dft", "known_error": "In our tests on 54 crystals with direct gaps over 1.2 eV, it missed the refractive index measured below the gap by 3% on average, while Abbe numbers were about a quarter too high, and absorption near the edge was often only half the measured."}, "notes": ["If p, d or f levels of Tl form a band edge, spin–orbit coupling mixes them, which can brighten a weak or forbidden transition, though not one that parity forbids, and can shrink the spread between polarisations.", "The onsets share the error of HSE06's gap. In our tests on 80 compounds of Cu or Ag, HSE06 missed the measured gap by 0.35 eV on average, and was usually too narrow.", "In our tests on five halides of Tl or Pb, HSE06's gap with the coupling was 0.4 to 1.0 eV narrower than the measured one.", "The remaining notes are on the crystal's structure and ground state.", "r²SCAN puts Cu's and Ag's filled d levels too high, so such a compound's gap is typically 1 to 2 eV too narrow, and can close."], "caution": "Some of these results are doubtful; see the notes after them.", "structure": {"cell": {"a": 6.034, "c": 5.486}, "sites": [["Tl", "1a", 0, 0, 0], ["Ag", "1c", "1/3", "2/3", 0], ["Ba", "1f", "2/3", "1/3", 0.5], ["F", "6l", 0.2998, 0.0013, 0.779]], "relaxed_in": "r²SCAN", "starting_structure": "a calculated one from the Alexandria database"}, "values": {"refractive_index_at_long_wavelengths": 1.53, "electronic_permittivity": 2.35, "refractive_index_at_589_nm": 1.55, "refractive_index_at_589_nm_by_polarisation": {"across c": 1.56, "along c": 1.53}, "birefringence_at_long_wavelengths": 0.02, "birefringence_at_589_nm": 0.023, "abbe_number": 42, "onset_of_direct_absorption_at_1_per_μm_eV": 3.75, "onset_above_band_gap_eV": 0.46, "onset_of_direct_absorption_at_10_per_μm_eV": 6.6, "direct_absorption_at_589_nm_per_μm": 0, "efficiency_of_an_ideal_solar_cell_0.5_μm_thick_by_direct_absorption_percent": 0.8}, "ground_state": {"method": "r²SCAN", "program": "dft", "energy_above_hull_meV_per_atom": 78, "magnetic_order": "none"}, "notes_on_the_results": {"notes": ["Every transition is moved up by 1.49 eV, which makes the least direct gap 3.33 eV, as in HSE06. The band gap in HSE06 is 3.29 eV, and without phonons nothing is absorbed between the two.", "The transition across r²SCAN's least direct gap, at Γ, is weak: its Kane energy 2|p|²/m is 0.01 eV, as a mean over polarisations (0.02 across c and 0.00 along c). That is summed over the 2 transitions within about 0.03 eV of the lowest. No transition at that point up to 3.0 eV higher has a mean Kane energy of 1 eV.", "Direct absorption that is under 1 per μm, but can still matter in a thick piece, begins at the least direct gap of 3.33 eV.", "Some polarisation reaches 1 per μm at 3.68 eV, and at 4.11 eV all of them do, a spread of 0.44 eV. By axis, it is first reached at 3.68 eV across c and 4.11 eV along c.", "Up to 10 eV, the mean ε₂, smoothed by 0.1 eV, has peaks of 0.33 at 4.2 eV, 1.8 at 7.5 eV and 2.7 at 8.7 eV.", "Spin–orbit coupling, which is left out, narrows the least direct gap by 0.08 eV, and may move the onsets by as much."]}, "run_times": {"this_property": ["HSE06 single point with band energies (9 atoms, 80 k-points, bands at 3 k-points): 28 s on 16 vCPUs (Intel Xeon).", "r²SCAN single point with independent-particle optics (9 atoms, 5×5×5 k-mesh, 82 bands, k·p interpolation between the k-points): 44 s on 4 vCPUs (Intel Xeon).", "r²SCAN single point with independent-particle optics (9 atoms, 5×5×5 k-mesh, 1 k-point for the optics, 20 empty bands): 20 s on 4 vCPUs (Intel Xeon).", "Together these used 12 vCPU-minutes."]}}